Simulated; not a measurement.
{"material": "amorphous Zn₀.₆Ta₀.₄O₁.₆ on GaN", "family": "amorphous insulators on GaN and silicon carbide", "design": {"channel": "GaN", "host": "Zn", "guest": "Ta", "share": 0.4, "nitrogen": 0}, "what": "one cell of amorphous Zn₀.₆Ta₀.₄O₁.₆", "formula": "Ta18Zn27O72", "method": "Quenched from the melt with the learned potential PET-MAD, which also gave the vibrations, and relaxed with its cell in r²SCAN (our DFT code). The gap with vibrations is from one snapshot, so its difference from the gap at rest is noisy. A gap is at Γ. It passes over one filled level for every 20 anions, and up to as many empty ones that are spread over fewer than ten atoms. The optical permittivity is from r²SCAN in VASP.", "check_against_measurements": {"summary": "Barriers for holes were compared with 18 photoemission values from three groups, mostly of simple oxides on GaN. A change of insulator within one group's values was 0.63 eV off, against 1.03 eV for predicting no change, but among the metal oxides alone it was hardly better than predicting no change. Barriers for electrons failed the same check (1.6 eV off, no better than no change), and oxynitrides, the interface's own dipole and the other properties are unchecked.", "properties": {"barrier for holes": {"bar": "missed, with an error in a change of 0.63 eV, where 0.5 was allowed and predicting no change gives 1.03", "least_change_taken_as_resolved": "0.65 eV"}}, "failed": {"barrier for electrons": "an error in a change of 1.63 eV, against a bar of 0.50 and 1.60 for predicting no change"}}, "known_limit": "Against 12 measured cases on GaN and SiC, ten of this method's conduction edges were within about 0.8 eV, as often high as low. MgO's was about 3 eV too low, and that of an oxide of Al and Ti 1.5 eV too high. So a change in the barrier for electrons between insulators was no better than predicting none.", "caveats": ["By our own rule, a cell is partly crystallised if its cations' strongest Bragg peak is over half a perfect crystal's. Glassy ones have 0.15 to 0.4 of it, and some lie between.", "The hybrid's gaps of these glasses can miss those of real films by about 2 eV either way. Silica's is 9.9 eV against a measured 8.9 (Afanas'ev and Stesmans, 2000), and MgO's barriers on GaN are 2.3 eV for holes and 0.1 for electrons, against a measured 1.2 and 2.8 (Supardan and colleagues, 2019)."], "quench_ps": 15.0, "partly_crystallised": false, "density_g_cm3": 6.792, "optical_permittivity_zz": 3.982, "gap_ev": {"r2scan": 3.476, "hse06": 4.686, "dielectric_dependent_pbe0": 5.444, "dielectric_dependent_pbe0_with_vibrations": 5.227}, "cations": {"Ta": {"anions_around": 5.833, "median_bond_angstrom": 1.972}, "Zn": {"anions_around": 4.222, "median_bond_angstrom": 1.978}}, "largest_force_left_ev_angstrom": 0.044, "structure_from_learned_potential": {"lattice_angstrom": [[11.476, 0.0, 0.0], [0.0, 11.476, 0.0], [0.0, 0.0, 11.476]], "sites_fractional": [["Ta", 0.2981, 0.1612, 0.1533], ["O", 0.6297, 0.6866, 0.4065], ["Ta", 0.2285, 0.5724, 0.7969], ["O", 0.9934, 0.1594, 0.5368], ["O", 0.4198, 0.1978, 0.2933], ["O", 0.8969, 0.6956, 0.0226], ["O", 0.2205, 0.2761, 0.251], ["Zn", 0.3341, 0.3318, 0.3669], ["O", 0.5455, 0.3544, 0.6895], ["Ta", 0.5984, 0.7667, 0.259], ["O", 0.6613, 0.8715, 0.7906], ["O", 0.656, 0.6375, 0.6166], ["O", 0.4403, 0.145, 0.0679], ["O", 0.4943, 0.7412, 0.7091], ["Zn", 0.1532, 0.3953, 0.1498], ["O", 0.16, 0.4336, 0.8703], ["O", 0.2567, 0.2781, 0.024], ["O", 0.5886, 0.8795, 0.5419], ["O", 0.8506, 0.1665, 0.9999], ["O", 0.2467, 0.5907, 0.6408], ["O", 0.731, 0.239, 0.4266], ["O", 0.0786, 0.2245, 0.8701], ["O", 0.0711, 0.968, 0.3717], ["O", 0.5777, 0.6207, 0.1778], ["O", 0.4261, 0.038, 0.7056], ["Ta", 0.9734, 0.545, 0.3536], ["Zn", 0.8931, 0.4666, 0.6769], ["O", 0.6968, 0.1657, 0.1853], ["Ta", 0.9559, 0.8401, 0.0491], ["Zn", 0.597, 0.1965, 0.0483], ["Zn", 0.4589, 0.6445, 0.0058], ["O", 0.6648, 0.1317, 0.6662], ["Zn", 0.0488, 0.0588, 0.2347], ["O", 0.0325, 0.3658, 0.6643], ["O", 0.7693, 0.3748, 0.6171], ["O", 0.2594, 0.0985, 0.8728], ["Zn", 0.9099, 0.8636, 0.341], ["Zn", 0.4127, 0.4125, 0.6075], ["O", 0.3557, 0.7446, 0.5042], ["O", 0.9072, 0.5707, 0.5456], ["O", 0.1216, 0.5674, 0.4619], ["Ta", 0.2633, 0.0444, 0.6952], ["Ta", 0.0184, 0.2046, 0.7057], ["O", 0.7826, 0.905, 0.0201], ["Zn", 0.7557, 0.6005, 0.4821], ["O", 0.4256, 0.2493, 0.8637], ["O", 0.8718, 0.1963, 0.7589], ["O", 0.0227, 0.9164, 0.9194], ["Zn", 0.9032, 0.2439, 0.4164], ["O", 0.7717, 0.3969, 0.0982], ["Ta", 0.0352, 0.9895, 0.5275], ["O", 0.0425, 0.8401, 0.6081], ["O", 0.623, 0.0634, 0.9264], ["Ta", 0.2957, 0.5913, 0.4566], ["Zn", 0.6886, 0.4917, 0.2137], ["Zn", 0.4366, 0.4807, 0.1773], ["Zn", 0.0089, 0.372, 0.9237], ["Zn", 0.7035, 0.9608, 0.4479], ["Ta", 0.6297, 0.894, 0.9557], ["O", 0.893, 0.4661, 0.8517], ["O", 0.3532, 0.4319, 0.7871], ["Zn", 0.0843, 0.8396, 0.774], ["Zn", 0.1058, 0.0663, 0.9456], ["Ta", 0.2088, 0.6665, 0.1711], ["O", 0.2125, 0.0221, 0.5417], ["O", 0.2613, 0.5211, 0.1118], ["O", 0.9962, 0.3832, 0.4012], ["O", 0.3385, 0.6595, 0.8763], ["O", 0.8688, 0.9608, 0.4832], ["O", 0.0917, 0.6676, 0.8182], ["O", 0.4538, 0.5593, 0.5304], ["O", 0.5847, 0.0612, 0.3739], ["O", 0.7321, 0.8697, 0.2915], ["O", 0.1492, 0.0887, 0.107], ["O", 0.9278, 0.9387, 0.1842], ["O", 0.6434, 0.3001, 0.9147], ["O", 0.5264, 0.2949, 0.4715], ["Zn", 0.5828, 0.9811, 0.6764], ["O", 0.5948, 0.724, 0.9389], ["Zn", 0.7419, 0.1547, 0.8482], ["Zn", 0.9381, 0.6293, 0.876], ["Zn", 0.3813, 0.8137, 0.8113], ["O", 0.2794, 0.4016, 0.5089], ["O", 0.9251, 0.1786, 0.2583], ["Zn", 0.3925, 0.8951, 0.1013], ["Zn", 0.4401, 0.9928, 0.3327], ["O", 0.2441, 0.8901, 0.7582], ["O", 0.3605, 0.5017, 0.327], ["O", 0.4478, 0.9109, 0.9363], ["O", 0.0053, 0.3397, 0.0882], ["O", 0.4751, 0.4692, 0.003], ["O", 0.0995, 0.7793, 0.1121], ["O", 0.3271, 0.0004, 0.2126], ["O", 0.5749, 0.8766, 0.122], ["O", 0.5695, 0.3678, 0.2344], ["Ta", 0.5153, 0.7244, 0.5422], ["Ta", 0.2565, 0.2834, 0.8575], ["O", 0.3481, 0.7333, 0.1054], ["O", 0.6317, 0.5251, 0.8338], ["Zn", 0.1148, 0.3973, 0.5244], ["O", 0.8105, 0.5241, 0.3233], ["Ta", 0.8655, 0.2596, 0.1253], ["O", 0.223, 0.2202, 0.6968], ["Ta", 0.5867, 0.2271, 0.3261], ["Ta", 0.6541, 0.2728, 0.5862], ["Zn", 0.7518, 0.4383, 0.9348], ["Ta", 0.6585, 0.6872, 0.7764], ["O", 0.0647, 0.552, 0.2181], ["O", 0.2404, 0.6939, 0.324], ["O", 0.4686, 0.8256, 0.3243], ["O", 0.0706, 0.0409, 0.7094], ["Ta", 0.5138, 0.3965, 0.8592], ["Zn", 0.0207, 0.6949, 0.5426], ["O", 0.8162, 0.6921, 0.7816], ["Zn", 0.4352, 0.0787, 0.8978], ["Zn", 0.7566, 0.9998, 0.1743], ["O", 0.9582, 0.7118, 0.3747]]}, "structure_after_r2scan": {"lattice_angstrom": [[11.402, 0.041, 0.023], [0.041, 11.331, 0.019], [0.023, 0.019, 11.683]], "sites_fractional": [["Ta", 0.2971, 0.1628, 0.1523], ["O", 0.6272, 0.6831, 0.4077], ["Ta", 0.2271, 0.5749, 0.7944], ["O", 0.9915, 0.1619, 0.5409], ["O", 0.4182, 0.1929, 0.2981], ["O", 0.8985, 0.6928, 0.0228], ["O", 0.222, 0.2788, 0.2486], ["Zn", 0.3333, 0.3314, 0.3664], ["O", 0.5452, 0.3513, 0.689], ["Ta", 0.5982, 0.7637, 0.2611], ["O", 0.6622, 0.8728, 0.7938], ["O", 0.6578, 0.6377, 0.6172], ["O", 0.4418, 0.1505, 0.071], ["O", 0.4946, 0.7435, 0.708], ["Zn", 0.1498, 0.3966, 0.1488], ["O", 0.1576, 0.4368, 0.8702], ["O", 0.2547, 0.2766, 0.0211], ["O", 0.5909, 0.8804, 0.5424], ["O", 0.8541, 0.1619, 0.003], ["O", 0.2482, 0.5893, 0.6407], ["O", 0.7316, 0.2364, 0.4258], ["O", 0.0765, 0.2248, 0.8693], ["O", 0.0753, 0.9707, 0.372], ["O", 0.5781, 0.617, 0.1801], ["O", 0.4279, 0.0388, 0.7027], ["Ta", 0.9734, 0.5432, 0.3562], ["Zn", 0.8886, 0.4702, 0.6789], ["O", 0.6982, 0.1656, 0.1867], ["Ta", 0.9567, 0.8394, 0.0488], ["Zn", 0.5999, 0.1999, 0.0508], ["Zn", 0.4572, 0.6431, 0.0021], ["O", 0.67, 0.1314, 0.6643], ["Zn", 0.052, 0.056, 0.2338], ["O", 0.0305, 0.369, 0.666], ["O", 0.7652, 0.3859, 0.604], ["O", 0.2589, 0.0962, 0.8704], ["Zn", 0.9119, 0.8649, 0.339], ["Zn", 0.4112, 0.4096, 0.6075], ["O", 0.3564, 0.7477, 0.503], ["O", 0.9074, 0.5704, 0.5443], ["O", 0.1226, 0.5699, 0.4635], ["Ta", 0.2651, 0.046, 0.6946], ["Ta", 0.0162, 0.2064, 0.7078], ["O", 0.7838, 0.9032, 0.0221], ["Zn", 0.7506, 0.5843, 0.4839], ["O", 0.4251, 0.2477, 0.8632], ["O", 0.8685, 0.2034, 0.7622], ["O", 0.0241, 0.9153, 0.9209], ["Zn", 0.9046, 0.2425, 0.4147], ["O", 0.7685, 0.3952, 0.0967], ["Ta", 0.0376, 0.9927, 0.5249], ["O", 0.0408, 0.8429, 0.6059], ["O", 0.623, 0.0638, 0.9303], ["Ta", 0.2961, 0.5929, 0.4571], ["Zn", 0.6888, 0.4875, 0.2156], ["Zn", 0.437, 0.4831, 0.1788], ["Zn", 0.006, 0.3726, 0.9241], ["Zn", 0.7055, 0.9596, 0.4466], ["Ta", 0.6303, 0.8922, 0.9579], ["O", 0.8894, 0.4664, 0.8512], ["O", 0.3522, 0.432, 0.7882], ["Zn", 0.0801, 0.8458, 0.7705], ["Zn", 0.1057, 0.067, 0.9467], ["Ta", 0.2106, 0.6655, 0.176], ["O", 0.2133, 0.0279, 0.5431], ["O", 0.2663, 0.5176, 0.1175], ["O", 0.0012, 0.3813, 0.4049], ["O", 0.3362, 0.6613, 0.8753], ["O", 0.8708, 0.9652, 0.4765], ["O", 0.0887, 0.6709, 0.8132], ["O", 0.4546, 0.5585, 0.5319], ["O", 0.5854, 0.0576, 0.3697], ["O", 0.733, 0.866, 0.2908], ["O", 0.1482, 0.0902, 0.1053], ["O", 0.9299, 0.9374, 0.1837], ["O", 0.644, 0.2993, 0.9143], ["O", 0.5274, 0.2924, 0.472], ["Zn", 0.5863, 0.9811, 0.6765], ["O", 0.5962, 0.7215, 0.9364], ["Zn", 0.7404, 0.1545, 0.8492], ["Zn", 0.9375, 0.6302, 0.8758], ["Zn", 0.3816, 0.8168, 0.8127], ["O", 0.2802, 0.3992, 0.5079], ["O", 0.9282, 0.1805, 0.2574], ["Zn", 0.3943, 0.8921, 0.1032], ["Zn", 0.4344, 0.9958, 0.3328], ["O", 0.2439, 0.8894, 0.7538], ["O", 0.3619, 0.5045, 0.3307], ["O", 0.4468, 0.9103, 0.9392], ["O", 0.0035, 0.3419, 0.0858], ["O", 0.4768, 0.4687, 0.9989], ["O", 0.1011, 0.7769, 0.1128], ["O", 0.3258, 0.0002, 0.2086], ["O", 0.5771, 0.8725, 0.1214], ["O", 0.5645, 0.3652, 0.2344], ["Ta", 0.5159, 0.7246, 0.5433], ["Ta", 0.255, 0.2847, 0.8582], ["O", 0.3508, 0.7289, 0.1074], ["O", 0.6317, 0.5246, 0.8292], ["Zn", 0.1153, 0.3993, 0.5299], ["O", 0.8104, 0.517, 0.3253], ["Ta", 0.8656, 0.2573, 0.125], ["O", 0.2216, 0.2226, 0.6994], ["Ta", 0.5875, 0.2248, 0.3276], ["Ta", 0.6551, 0.2735, 0.5839], ["Zn", 0.7491, 0.4414, 0.9369], ["Ta", 0.6592, 0.6888, 0.7734], ["O", 0.0673, 0.5502, 0.2228], ["O", 0.2397, 0.698, 0.3254], ["O", 0.4668, 0.8272, 0.3206], ["O", 0.0689, 0.0408, 0.7089], ["Ta", 0.5141, 0.3963, 0.8572], ["Zn", 0.0172, 0.6973, 0.5404], ["O", 0.818, 0.6928, 0.778], ["Zn", 0.4342, 0.0795, 0.9042], ["Zn", 0.7558, 0.9965, 0.175], ["O", 0.9582, 0.7112, 0.3743]]}, "run_times": ["r²SCAN and HSE06 on the channel's crystal in our DFT code (4 atoms): 11 s on 16 vCPUs (Intel Xeon).", "melt, quench and vibrations of the glass with PET-MAD, 6 runs (117 atoms): 2,397 to 2,559 s each on 4 vCPUs (AMD EPYC).", "r²SCAN relaxation of the glass in our DFT code, 6 runs (117 atoms): 251 to 1,018 s each on 16 vCPUs (AMD EPYC, Intel Xeon).", "levels of the glass in our DFT code, once with HSE06 and twice with dielectric-dependent PBE0, 6 runs (117 atoms): 317 to 947 s each on 16 vCPUs (AMD EPYC, Intel Xeon).", "melt and quench of the insulator on the channel with PET-MAD, 10 runs (294 atoms): 1,583 to 2,956 s each on 16 vCPUs (AMD EPYC).", "r²SCAN relaxation of the stack in our DFT code, 10 runs (384 atoms): 412 to 1,268 s each on 16 vCPUs (AMD EPYC, Intel Xeon)."]}